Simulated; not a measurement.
{"formula": "BaGa2O4", "space_group": "Ama2", "property": "spin–orbit splittings at the band edges", "method": {"name": "r²SCAN with spin–orbit coupling", "program": "dft", "known_error": "In our tests on 11 semiconductors with no atom heavier than tellurium, r²SCAN's split-off energies were typically 5% under the measured ones (in Carrier and Wei, arXiv:cond-mat/0403409), while its gaps are usually too narrow, and its spin splittings have had only one test against measurement (Sakano et al., arXiv:1205.3005)."}, "notes": ["The bands, and so the gap, were made self-consistent with spin–orbit coupling, with no atom moved.", "The remaining notes are on the crystal's structure and ground state.", "The gap in r²SCAN is typically 20 to 30% too narrow, by our tests."], "values": {"r²SCAN_gap_without_the_coupling_eV": 3.72, "r²SCAN_gap_with_the_coupling_eV": 3.71, "valence_top_at": "Γ", "conduction_bottom_at": "Γ", "valence_spin_splitting_meV": 0, "valence_spin_splitting_coefficient_α_eV_Å": "under 0.05", "conduction_spin_splitting_meV": 0, "conduction_spin_splitting_coefficient_α_eV_Å": "under 0.05"}, "structure": {"cell": {"a": 8.887, "b": 9.323, "c": 5.334}, "sites": [["Ba", "4b", 0.25, 0.0035, 0], ["Ga", "8c", 0.053, 0.3276, 0.0229], ["O", "4a", 0, 0, 0.6642], ["O", "4b", 0.25, 0.3007, 0.1188], ["O", "8c", 0.0398, 0.3248, 0.6795]], "relaxed_in": "r²SCAN", "starting_structure": "a calculated one from the Open Quantum Materials Database"}, "ground_state": {"method": "r²SCAN", "program": "dft", "energy_above_hull_meV_per_atom": 11, "magnetic_order": "none"}, "notes_on_the_results": {"notes": ["Without the coupling, neither edge is a threefold level that lies clear of the other bands, so no split-off energy is given.", "Spins at the valence edge: the band's two branches lie within 1 meV of each other. Near Γ they have no splitting that is linear in k, or one with a coefficient under 0.05 eV Å.", "Spins at the conduction edge: the band's two branches lie within 1 meV of each other. Near Γ they have no splitting that is linear in k, or one with a coefficient under 0.05 eV Å.", "The remaining notes are on the crystal's structure and ground state.", "The crystal lies 11 meV per atom above another structure of this formula, one built by analogy with a form of BaFe₂O₄, in space group Cmc2_1."]}, "run_times": {"this_property": ["r²SCAN+SOC single point with band energies (14 atoms, 48 k-points, with a search for the band edges over many further k-points): 43 s on 16 vCPUs (AMD EPYC)."]}}